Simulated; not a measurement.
{"formula": "Rb6I2Cl3", "space_group": "C2/m", "property": "Bader charges", "method": {"name": "r²SCAN+rVV10, with Bader's analysis of the density", "program": "our DFT code", "known_error": "In our tests on over 100 crystals, our DFT code's and VASP's mean charges of an element differed by 0.01 e in the median, and by about 0.3 e at most, in perchlorates, where our DFT code's match a calculation with all the electrons."}, "notes": ["A Bader charge is not an oxidation state: in a salt it's usually smaller, and in an alloy it also counts how the atoms share the space.", "Our own script averages the atoms' charges, and gives any maximum of the density on a bond between two like atoms of a non-metal or metalloid to those atoms.", "Electrons between the atoms, as in an electride, count as an atom's unless the density has a maximum there.", "The values leave out spin–orbit coupling.", "The remaining notes are on the crystal's structure and ground state.", "Without a U, r²SCAN+rVV10 can turn an insulating oxide or halide with moments into a metal.", "r²SCAN+rVV10 can give a metal moments that are too large, or that the real one lacks, and can choose the wrong order."], "caution": "The crystal's structure or ground state is in some doubt; see the notes after the results.", "values": {"mean_charges_e": {"Rb": 0.8, "I": -0.84, "Cl": -0.88}, "mean_basin_volumes_Å3": {"Rb": 33.3, "I": 63.7, "Cl": 42.5}, "electrons_outside_the_atoms_per_formula_unit": 0.48}, "structure": {"cell": {"a": 8.416, "b": 14.568, "c": 8.465, "beta": 109.37}, "sites": [["Rb", "4i", 0.2678, 0, 0.2757], ["Rb", "8j", 0.2458, 0.1623, 0.7241], ["I", "4g", 0, 0.1664, 0], ["Cl", "2c", 0, 0, 0.5], ["Cl", "4h", 0, 0.3301, 0.5]], "relaxed_in": "r²SCAN+rVV10", "starting_structure": "a calculated one from the Alexandria database"}, "ground_state": {"method": "r²SCAN+rVV10", "program": "our DFT code", "energy_above_hull_meV_per_atom": 48, "magnetic_order": "ferromagnetic", "kind_of_order_is_decided_in_this_method": false}, "notes_on_the_results": {"notes": ["The density has maxima away from the nuclei, whose 0.48 electrons per formula unit belong to no atom.", "The basins leave out 7% of the cell, where the density is under 0.001 electrons per bohr³ or belongs to no atom.", "The remaining notes are on the crystal's structure and ground state.", "The magnetic order is undecided, since a rougher run with opposed spins, which are slight within the atomic spheres, ended near or below parallel spins and wasn't followed up."]}, "run_times": {"this_property": ["Our DFT code, r²SCAN+rVV10 single point with Bader charges (11 atoms, 192 k-points, spin-polarised): 51 s on 16 vCPUs (AMD EPYC)."]}}